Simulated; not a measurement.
{"formula": "CsCu2Br2Cl", "space_group": "Cmcm", "property": "spin–orbit splittings at the band edges", "method": {"name": "r²SCAN with spin–orbit coupling", "program": "dft", "known_error": "In our tests on 11 semiconductors with no atom heavier than tellurium, r²SCAN's split-off energies were typically 5% under the measured ones (in Carrier and Wei, arXiv:cond-mat/0403409), while its gaps are usually too narrow, and its spin splittings have had only one test against measurement (Sakano et al., arXiv:1205.3005)."}, "notes": ["The bands, and so the gap, were made self-consistent with spin–orbit coupling, with no atom moved.", "The crystal has an inversion, which with time reversal keeps every level twofold, so no band's spins are split.", "The remaining notes are on the crystal's structure and ground state.", "r²SCAN binds monovalent Cu in halides too weakly against divalent Cu and the metal, by 0.3 to 0.5 eV for each Cu atom in our tests against measurement. So it makes the real CuCl, CuBr and CuI unstable, and halides with less Cu too stable.", "r²SCAN+rVV10 puts Cu's and Ag's filled d levels too high, so such a compound's gap is typically 1 to 2 eV too narrow, and can close."], "values": {"r²SCAN_gap_without_the_coupling_eV": 2.01, "r²SCAN_gap_with_the_coupling_eV": 1.99, "valence_top_at": "Γ", "conduction_bottom_at": "Γ", "valence_spin_splitting_meV": 0, "valence_spin_splitting_coefficient_α_eV_Å": 0, "conduction_spin_splitting_meV": 0, "conduction_spin_splitting_coefficient_α_eV_Å": 0}, "structure": {"cell": {"a": 9.703, "b": 11.875, "c": 5.582}, "sites": [["Cs", "4c", 0, 0.1705, 0.25], ["Cu", "8e", 0.3648, 0, 0], ["Br", "8g", 0.2232, 0.8782, 0.25], ["Cl", "4c", 0, 0.6224, 0.25]], "relaxed_in": "r²SCAN+rVV10", "starting_structure": "a calculated one from the Open Quantum Materials Database"}, "ground_state": {"method": "r²SCAN+rVV10", "program": "dft", "energy_above_hull_meV_per_atom": 21, "magnetic_order": "none"}, "notes_on_the_results": {"notes": ["Without the coupling, neither edge is a threefold level that lies clear of the other bands, so no split-off energy is given."]}, "run_times": {"this_property": ["r²SCAN single point, 2 runs (12 atoms): 13 s (32 k-points) and 30 s (120 k-points) on 4 vCPUs (Intel Xeon).", "r²SCAN single point with band energies, 2 runs (12 atoms, 32 k-points): 11 s (bands at 4 k-points) and 25 s (bands at 55 k-points) on 4 vCPUs (Intel Xeon).", "r²SCAN+SOC single point with band energies (12 atoms, 32 k-points, with a search for the band edges over many further k-points): 15 s on 16 vCPUs (Intel Xeon).", "Together these used 9.3 vCPU-minutes."]}}